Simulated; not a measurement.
{"series": "A free film of a compound in the phase monoclinic (P2₁/c) with (-101) faces, 8 layers of cations thick, with its lattice free, bare", "what_changes": "the compound", "about": "These values are gathered from the members' own records, and the series may have further members that aren't given here. A pair of members is compared in the methods that have both. The methods disagree on it if two put it in opposite orders, each by more than any stated margin, and it's otherwise too close to tell if one is within that margin. Signs are counted likewise. A percentage is null where the mean size is within the margin. Agreement between methods doesn't show that they're right.", "quantities": [{"quantity": "the mean surface energy of its two faces, in J/m²", "methods_and_checks": ["Single points, in VASP unless another code is named, on r²SCAN+rVV10 structures that the learned potential PET-MAD searched, at 0 K with static nuclei. One-shot HSE06 is HSE06's energy and levels on r²SCAN+rVV10's orbitals, without self-consistency. r²SCAN+rVV10's bare surface energies, as means over Wulff shapes, against 17 measured on oxides, nearly all by calorimetry on powders: 28% off on average (our mark is 25%), and 7 are too large in size; the changes between them are 79% off (mark 50%), and 37 of 49 go the right way. This missed our marks. The measurements disagree too: monoclinic ZrO2 has 3.45 J/m² by its heat of solution (Radha et al., 2009), and 1.93 by that of adsorbing water (Drazin and Castro, 2015). r²SCAN+rVV10's shifts of the outer atoms, against 18 from diffraction on TiO2, Al2O3, MgO and ZnO: 64% off on average (our mark is 40%), and 12 are too large in size; 16 of 18 have the right sign. This missed our marks. A search with twice the effort, from another seed, found a lower form, by over 0.02 J/m², in 0 of 40 bare films that keep their phase. The largest gain was 0.00 J/m², or 0% of their mean surface energy. The records give the forms so found, but a film with no such start may have missed as much."], "members": [{"member": "HfO2", "r²SCAN+rVV10": 1.768, "r²SCAN": 1.543, "PBEsol": 1.411, "LDA": 1.603, "one-shot HSE06": 1.402, "HSE06": 1.397}, {"member": "ZrO2", "r²SCAN+rVV10": 1.61, "r²SCAN": 1.417, "PBEsol": 1.299, "LDA": 1.49, "one-shot HSE06": 1.327, "HSE06": 1.326}, {"member": "Hf0.5Zr0.5O2", "r²SCAN+rVV10": 1.683, "r²SCAN": 1.481, "PBEsol": 1.359, "LDA": 1.547, "one-shot HSE06": 1.377, "HSE06": 1.374}], "agreement": {"margin": 0.02, "all methods": {"on_each_member's_sign": {"agree": 3, "disagree": 0}, "on_each_pair's_order": {"agree": 3, "disagree": 0}}, "r²SCAN against r²SCAN+rVV10": {"on_each_member's_sign": {"agree": 3, "disagree": 0}, "on_each_pair's_order": {"agree": 3, "disagree": 0}, "mean_difference": -0.207, "mean_absolute_difference_as_percent_of_the_mean_size": 12.3, "mean_absolute_difference_in_changes_between_members_as_percent_of_their_mean_size": 20.3}, "PBEsol against r²SCAN+rVV10": {"on_each_member's_sign": {"agree": 3, "disagree": 0}, "on_each_pair's_order": {"agree": 3, "disagree": 0}, "mean_difference": -0.331, "mean_absolute_difference_as_percent_of_the_mean_size": 19.6, "mean_absolute_difference_in_changes_between_members_as_percent_of_their_mean_size": 29.1}, "LDA against r²SCAN+rVV10": {"on_each_member's_sign": {"agree": 3, "disagree": 0}, "on_each_pair's_order": {"agree": 3, "disagree": 0}, "mean_difference": -0.14, "mean_absolute_difference_as_percent_of_the_mean_size": 8.3, "mean_absolute_difference_in_changes_between_members_as_percent_of_their_mean_size": 28.5}, "one-shot HSE06 against r²SCAN+rVV10": {"on_each_member's_sign": {"agree": 3, "disagree": 0}, "on_each_pair's_order": {"agree": 3, "disagree": 0}, "mean_difference": -0.318, "mean_absolute_difference_as_percent_of_the_mean_size": 18.9, "mean_absolute_difference_in_changes_between_members_as_percent_of_their_mean_size": 52.5}, "HSE06 against r²SCAN+rVV10": {"on_each_member's_sign": {"agree": 3, "disagree": 0}, "on_each_pair's_order": {"agree": 3, "disagree": 0}, "mean_difference": -0.321, "mean_absolute_difference_as_percent_of_the_mean_size": 19.0, "mean_absolute_difference_in_changes_between_members_as_percent_of_their_mean_size": 55.1}}}, {"quantity": "the film's energy over the compound's usual crystal, in meV per cation", "methods_and_checks": ["Single points, in VASP unless another code is named, on r²SCAN+rVV10 structures that the learned potential PET-MAD searched, at 0 K with static nuclei. One-shot HSE06 is HSE06's energy and levels on r²SCAN+rVV10's orbitals, without self-consistency. r²SCAN+rVV10's bare surface energies, as means over Wulff shapes, against 17 measured on oxides, nearly all by calorimetry on powders: 28% off on average (our mark is 25%), and 7 are too large in size; the changes between them are 79% off (mark 50%), and 37 of 49 go the right way. This missed our marks. The measurements disagree too: monoclinic ZrO2 has 3.45 J/m² by its heat of solution (Radha et al., 2009), and 1.93 by that of adsorbing water (Drazin and Castro, 2015). r²SCAN+rVV10's shifts of the outer atoms, against 18 from diffraction on TiO2, Al2O3, MgO and ZnO: 64% off on average (our mark is 40%), and 12 are too large in size; 16 of 18 have the right sign. This missed our marks. A search with twice the effort, from another seed, found a lower form, by over 0.02 J/m², in 0 of 40 bare films that keep their phase. The largest gain was 0.00 J/m², or 0% of their mean surface energy. The records give the forms so found, but a film with no such start may have missed as much."], "members": [{"member": "HfO2", "r²SCAN+rVV10": 478.5, "r²SCAN": 417.7, "PBEsol": 382.0, "LDA": 433.7, "one-shot HSE06": 379.4, "HSE06": 378.2}, {"member": "ZrO2", "r²SCAN+rVV10": 444.5, "r²SCAN": 391.1, "PBEsol": 358.6, "LDA": 411.2, "one-shot HSE06": 366.3, "HSE06": 366.1}, {"member": "Hf0.5Zr0.5O2", "r²SCAN+rVV10": 460.0, "r²SCAN": 404.7, "PBEsol": 371.4, "LDA": 423.0, "one-shot HSE06": 376.3, "HSE06": 375.5}], "agreement": {"margin": 3.0, "all methods": {"on_each_member's_sign": {"agree": 3, "disagree": 0}, "on_each_pair's_order": {"agree": 2, "disagree": 0, "too_close_to_tell": 1}}, "r²SCAN against r²SCAN+rVV10": {"on_each_member's_sign": {"agree": 3, "disagree": 0}, "on_each_pair's_order": {"agree": 3, "disagree": 0}, "mean_difference": -56.5, "mean_absolute_difference_as_percent_of_the_mean_size": 12.3, "mean_absolute_difference_in_changes_between_members_as_percent_of_their_mean_size": 21.8}, "PBEsol against r²SCAN+rVV10": {"on_each_member's_sign": {"agree": 3, "disagree": 0}, "on_each_pair's_order": {"agree": 3, "disagree": 0}, "mean_difference": -90.3, "mean_absolute_difference_as_percent_of_the_mean_size": 19.6, "mean_absolute_difference_in_changes_between_members_as_percent_of_their_mean_size": 31.2}, "LDA against r²SCAN+rVV10": {"on_each_member's_sign": {"agree": 3, "disagree": 0}, "on_each_pair's_order": {"agree": 3, "disagree": 0}, "mean_difference": -38.4, "mean_absolute_difference_as_percent_of_the_mean_size": 8.3, "mean_absolute_difference_in_changes_between_members_as_percent_of_their_mean_size": 33.8}, "one-shot HSE06 against r²SCAN+rVV10": {"on_each_member's_sign": {"agree": 3, "disagree": 0}, "on_each_pair's_order": {"agree": 3, "disagree": 0}, "mean_difference": -87.0, "mean_absolute_difference_as_percent_of_the_mean_size": 18.9, "mean_absolute_difference_in_changes_between_members_as_percent_of_their_mean_size": 61.5}, "HSE06 against r²SCAN+rVV10": {"on_each_member's_sign": {"agree": 3, "disagree": 0}, "on_each_pair's_order": {"agree": 2, "disagree": 0, "too_close_to_tell": 1}, "mean_difference": -87.7, "mean_absolute_difference_as_percent_of_the_mean_size": 19.0, "mean_absolute_difference_in_changes_between_members_as_percent_of_their_mean_size": 64.4}}}, {"quantity": "the film's gap, in eV", "methods_and_checks": ["Single points, in VASP unless another code is named, on r²SCAN+rVV10 structures that the learned potential PET-MAD searched, at 0 K with static nuclei. One-shot HSE06 is HSE06's energy and levels on r²SCAN+rVV10's orbitals, without self-consistency. The crystals' ionisation energies in HSE06, one-shot or self-consistent, against 9 from photoemission on oxides and GaN: 7% off on average (our mark is 10%), and 3 are too large in size; the changes between them are 71% off (mark 50%), and 24 of 27 go the right way. This missed our marks. A search with twice the effort, from another seed, found a lower form, by over 0.02 J/m², in 0 of 40 bare films that keep their phase. The largest gain was 0.00 J/m², or 0% of their mean surface energy. The records give the forms so found, but a film with no such start may have missed as much. One-shot gaps are wider than self-consistent ones by 10% in TiO2, 32% in CeO2, and within 5% of them in our other compounds that had both."], "members": [{"member": "HfO2", "r²SCAN+rVV10": 4.65, "one-shot HSE06": 5.86, "HSE06": 5.76}, {"member": "ZrO2", "r²SCAN+rVV10": 4.4, "one-shot HSE06": 5.6, "HSE06": 5.5}, {"member": "Hf0.5Zr0.5O2", "r²SCAN+rVV10": 4.63, "one-shot HSE06": 5.84, "HSE06": 5.75}], "agreement": {"margin": 0.05, "all methods": {"on_each_member's_sign": {"agree": 3, "disagree": 0}, "on_each_pair's_order": {"agree": 2, "disagree": 0, "too_close_to_tell": 1}}, "one-shot HSE06 against r²SCAN+rVV10": {"on_each_member's_sign": {"agree": 3, "disagree": 0}, "on_each_pair's_order": {"agree": 2, "disagree": 0, "too_close_to_tell": 1}, "mean_difference": 1.21, "mean_absolute_difference_as_percent_of_the_mean_size": 26.5, "mean_absolute_difference_in_changes_between_members_as_percent_of_their_mean_size": 4.0}, "HSE06 against r²SCAN+rVV10": {"on_each_member's_sign": {"agree": 3, "disagree": 0}, "on_each_pair's_order": {"agree": 2, "disagree": 0, "too_close_to_tell": 1}, "mean_difference": 1.11, "mean_absolute_difference_as_percent_of_the_mean_size": 24.3, "mean_absolute_difference_in_changes_between_members_as_percent_of_their_mean_size": 8.0}}}, {"quantity": "the crystal's ionisation energy through the film's faces, as their mean, in eV", "methods_and_checks": ["Single points, in VASP unless another code is named, on r²SCAN+rVV10 structures that the learned potential PET-MAD searched, at 0 K with static nuclei. One-shot HSE06 is HSE06's energy and levels on r²SCAN+rVV10's orbitals, without self-consistency. The crystals' ionisation energies in HSE06, one-shot or self-consistent, against 9 from photoemission on oxides and GaN: 7% off on average (our mark is 10%), and 3 are too large in size; the changes between them are 71% off (mark 50%), and 24 of 27 go the right way. This missed our marks. A search with twice the effort, from another seed, found a lower form, by over 0.02 J/m², in 0 of 40 bare films that keep their phase. The largest gain was 0.00 J/m², or 0% of their mean surface energy. The records give the forms so found, but a film with no such start may have missed as much. One-shot gaps are wider than self-consistent ones by 10% in TiO2, 32% in CeO2, and within 5% of them in our other compounds that had both."], "members": [{"member": "HfO2", "r²SCAN+rVV10": 7.12, "one-shot HSE06": 7.86, "HSE06": 7.82}, {"member": "ZrO2", "r²SCAN+rVV10": 6.82, "one-shot HSE06": 7.56, "HSE06": 7.49}, {"member": "Hf0.5Zr0.5O2", "r²SCAN+rVV10": 6.84, "one-shot HSE06": 7.58, "HSE06": 7.51}], "agreement": {"margin": 0.05, "all methods": {"on_each_member's_sign": {"agree": 3, "disagree": 0}, "on_each_pair's_order": {"agree": 2, "disagree": 0, "too_close_to_tell": 1}}, "one-shot HSE06 against r²SCAN+rVV10": {"on_each_member's_sign": {"agree": 3, "disagree": 0}, "on_each_pair's_order": {"agree": 2, "disagree": 0, "too_close_to_tell": 1}, "mean_difference": 0.74, "mean_absolute_difference_as_percent_of_the_mean_size": 10.7, "mean_absolute_difference_in_changes_between_members_as_percent_of_their_mean_size": 0.0}, "HSE06 against r²SCAN+rVV10": {"on_each_member's_sign": {"agree": 3, "disagree": 0}, "on_each_pair's_order": {"agree": 2, "disagree": 0, "too_close_to_tell": 1}, "mean_difference": 0.68, "mean_absolute_difference_as_percent_of_the_mean_size": 9.8, "mean_absolute_difference_in_changes_between_members_as_percent_of_their_mean_size": 10.0}}}, {"quantity": "the mean strain of the free lattice, in per cent", "methods_and_checks": ["Single points, in VASP unless another code is named, on r²SCAN+rVV10 structures that the learned potential PET-MAD searched, at 0 K with static nuclei. One-shot HSE06 is HSE06's energy and levels on r²SCAN+rVV10's orbitals, without self-consistency. It hasn't been checked against measurements. A search with twice the effort, from another seed, found a lower form, by over 0.02 J/m², in 0 of 40 bare films that keep their phase. The largest gain was 0.00 J/m², or 0% of their mean surface energy. The records give the forms so found, but a film with no such start may have missed as much."], "members": [{"member": "HfO2", "r²SCAN+rVV10": -0.49}, {"member": "ZrO2", "r²SCAN+rVV10": 0.27}, {"member": "Hf0.5Zr0.5O2", "r²SCAN+rVV10": 0.29}]}]}